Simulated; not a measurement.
{"formula": "Co3AuSi6", "space_group": "R-3m", "property": "plasma frequency and Fermi velocity", "method": {"name": "r²SCAN", "program": "The DFT code and BoltzTraP2 26.3.1", "known_error": "In our tests on 28 metals, its plasma frequencies missed the measured ones by 13% in the median and were mostly too high, most of all in the magnets Fe and FeSn, at 1.7 and 2.6 times the measured."}, "notes": ["BoltzTraP2 interpolated the bands from 170 irreducible k-points. The sums over the Fermi surface are at 300 K, without spin–orbit coupling. The plasma frequency is Drude's, unscreened. All electrons are taken to have one mean free path λ, which isn't calculated. Correlations that make electrons heavier are left out.", "The remaining notes are on the crystal's structure and ground state.", "r²SCAN puts the magnetic metals Cr, Fe and Co too low in energy beside many of their compounds, so one that has been made can seem unstable, most of all where that element is among its competing phases."], "values": {"plasma_frequency_eV": 5.31, "rms_fermi_velocity_1e5_m_per_s": 6.1, "resistivity_times_mean_free_path_1e-16_ohm_m2": 11.2, "lowest_plasma_frequency_eV": 2.5, "highest_plasma_frequency_eV": 6.25, "resistivity_times_mean_free_path_along_best_axis_1e-16_ohm_m2": 8.05, "resistivity_times_mean_free_path_along_worst_axis_1e-16_ohm_m2": 48.8}, "structure": {"cell": {"a": 3.68, "c": 34.338}, "sites": [["Co", "3a", 0, 0, 0], ["Co", "6c", 0, 0, 0.4257], ["Au", "3b", 0, 0, 0.5], ["Si", "6c", 0, 0, 0.067], ["Si", "6c", 0, 0, 0.2169], ["Si", "6c", 0, 0, 0.3586]], "relaxed_in": "r²SCAN", "starting_structure": "a guess, made by putting other elements into another crystal's structure, and relaxing or resizing it with learned potentials"}, "ground_state": {"method": "r²SCAN", "program": "dft", "energy_above_hull_meV_per_atom": 53, "magnetic_order": "none"}, "notes_on_the_results": {"notes": ["The plasma frequency is 6.25 eV in the ab plane and 2.50 along c, with a root mean square of 5.31. On their own k-mesh, these sums have 0.39 states per eV and atom at the Fermi level.", "The resistivity times λ is 8.05 × 10⁻¹⁶ Ω m² in the ab plane and 48.8 along c, with a harmonic mean of 11.2."]}, "run_times": {"this_property": ["r²SCAN single point with band energies (10 atoms, 432 k-points, bands at 72 k-points): 19 s on 4 vCPUs (AMD EPYC).", "r²SCAN single point with band energies, 2 runs (10 atoms, 432 k-points): 7 s (bands at 170 k-points) and 9 s (bands at 320 k-points) on 16 vCPUs (AMD EPYC).", "BoltzTraP2, band interpolation and Boltzmann transport, 2 runs (10 atoms, 9 bands): 8 s (72 irreducible k-points) and 10 s (170 irreducible k-points) on 4 vCPUs (AMD EPYC).", "Together these used 6.7 vCPU-minutes."]}}